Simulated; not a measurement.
{"formula": "Na2YVF8", "space_group": "Cmmm", "property": "magnetic ground state among collinear orders", "method": {"name": "r²SCAN+U (U = 1 eV on V)", "program": "dft", "known_error": "On oxides and halides with a U in our tests, it told rightly whether a magnet has a net moment or is an antiferromagnet in 158 of 184, missed measured ordered moments by 0.3 μB on average, and gave an order to 10 of 11 that really have none. Its competing phases and elements may have used any of our builds. Put on one zero, their energies agreed within 0.13 meV per atom in nine of ten, but about one magnetic run in fifty ended in another state."}, "notes": ["The moments are spins alone, and a site's is that within a sphere whose radius is about 0.4 of its atom's shortest bond.", "In our tests on five chlorides and bromides, the gap in r²SCAN with a U was up to 1.5 eV too narrow. We have tested no fluoride, whose gap may be several eV too narrow."], "caution": "Some of these results are doubtful; see the notes after them.", "values": {"magnetic_order": "ferromagnetic", "kind_of_order_is_decided_in_this_method": false, "net_moment_μB_per_formula_unit": 2.0, "magnetisation_T": 0.14, "site_moments_μB": {"V": 1.51}, "list_of_orders": [{"order": "spins opposed in all of the V–V pairs at 5.02 Å and all at 6.68 Å", "energy_meV_per_magnetic_atom": -0.1}, {"order": "spins opposed in half of the V–V pairs at 5.02 Å and all at 6.68 Å", "energy_meV_per_magnetic_atom": -0.1}, {"order": "spins opposed in none of the V–V pairs at 5.02 Å and all at 6.68 Å", "energy_meV_per_magnetic_atom": 0.0}, {"order": "spins opposed in all of the V–V pairs at 5.02 Å and none at 6.68 Å", "energy_meV_per_magnetic_atom": 0.0}, {"order": "parallel spins", "energy_meV_per_magnetic_atom": 0}]}, "structure": {"cell": {"a": 7.041, "b": 7.147, "c": 6.682}, "sites": [["Na", "4k", 0, 0, 0.2625], ["Y", "2b", 0.5, 0, 0], ["V", "2c", 0.5, 0, 0.5], ["F", "4g", 0.1994, 0, 0], ["F", "4h", 0.232, 0, 0.5], ["F", "8n", 0, 0.3194, 0.2721]], "relaxed_in": "r²SCAN+U (U = 1 eV on V)", "starting_structure": "a calculated one from the Alexandria database"}, "ground_state": {"method": "r²SCAN+U", "program": "dft", "energy_above_hull_meV_per_atom": 73}, "notes_on_the_results": {"notes": ["By their coarse meshes of k-points, the list's energies can be several meV off.", "The lowest orders that were compared lie within 1 meV per magnetic atom of each other, so in this method the crystal would order only below about 10 K, if at all, unless other pairs of spins couple more strongly.", "The magnetic order is undecided, since the lowest states are too close to rank with confidence. One of them has opposed spins and no net moment, and the values are for another.", "No state is clearly lower than this one, of those found from seven collinear starts. The list's distances and energies, per V, are from rougher runs with fewer k-points, on the structure relaxed from parallel spins. With the full k-points, and relaxed only where that promised a gain, the best other state lies 0.1 meV per V lower. That is so slight that parallel spins are shown by convention. The list leaves out further states, from 0.0 up.", "The electrons with a U may settle in several states, and this is the lowest that a search found in this cell."]}}